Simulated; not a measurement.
{"formula": "RbLuNiS3", "space_group": "P2_1/m", "property": "effective masses", "method": {"name": "r²SCAN+rVV10 without spin–orbit coupling or phonons, as the bare bands' conductivity masses, averaged over each edge's carriers at 300 K", "program": "The DFT code and BoltzTraP2 26.3.1", "known_error": "We have no test on magnets, whose masses depend strongly on the functional."}, "notes": ["A carrier's mass is the harmonic mean over directions.", "The distance to the next band is the least at one k-point, among the states within 0.1 eV of the edge.", "The masses are averaged over magnetic domains.", "The moments are held in their order, which a real crystal may have lost at 300 K. Another order, even of nearly the same energy, can halve or double a heavy mass.", "The remaining notes are on the crystal's structure and ground state.", "r²SCAN's large moments can open a gap in a chalcogenide or pnictide of Fe, Co or Ni that is really a metal, as FeSe is, though a real gap may also be over twice as wide.", "r²SCAN+rVV10 can choose the wrong magnetic order, or give one to a crystal that really has none."], "caution": "Some of these results are doubtful; see the notes after them.", "values": {"electron_mass_mₑ": 1.3, "electron_masses_by_direction_mₑ": {"along b": 0.5, "at 7° from [101]": 3.5, "at 9° from [10−1]": 28}, "electron_density_of_states_mass_mₑ": 2.4, "effective_density_of_conduction_states_at_300_K_per_cm3": 9.6e+19, "distance_to_the_next_conduction_band_of_its_spin_eV": 0.21, "hole_mass_mₑ": 1.1, "hole_masses_by_direction_mₑ": {"along b": 0.43, "along [101]": 2.0, "at 3° from [10−1]": 32}, "hole_density_of_states_mass_mₑ": 2.2, "effective_density_of_valence_states_at_300_K_per_cm3": 8.3e+19, "distance_to_the_next_valence_band_of_its_spin_eV": 0.19}, "structure": {"cell": {"a": 8.875, "b": 3.869, "c": 9.172, "beta": 109.6}, "sites": [["Rb", "2e", 0.2034, 0.25, 0.2353], ["Lu", "2e", 0.6672, 0.25, 0.1403], ["Ni", "2e", 0.0798, 0.25, 0.5935], ["S", "2e", 0.1232, 0.25, 0.8516], ["S", "2e", 0.5315, 0.25, 0.8383], ["S", "2e", 0.8177, 0.25, 0.458]], "relaxed_in": "r²SCAN+rVV10", "starting_structure": "a calculated one from the Open Quantum Materials Database"}, "ground_state": {"method": "r²SCAN+rVV10", "program": "dft", "energy_above_hull_meV_per_atom": 71, "magnetic_order": "antiferromagnetic"}, "notes_on_the_results": {"notes": ["The gap of these bands, 0.17 eV, is well under HSE06's, 1.65, but HSE06 can overstate the gaps of such compounds, so either may be the nearer.", "The real crystal may be a metal, without these band edges.", "The magnetic cell is twice as large as the crystal's primitive cell. That folds the bands, so the next band can be the same one, brought from another wavevector.", "The remaining notes are on the crystal's structure and ground state.", "In its magnetic order, a distortion strains the crystal by up to 0.6% and shifts atoms by up to 0.02 Å, which is averaged out in the structure that is given."]}, "run_times": {"this_property": ["r²SCAN+rVV10 single point with band energies, 8 runs (24 atoms, 192 k-points, spin-polarised): from 59 s (bands at 50 k-points) to 4.7 min (bands at 271 k-points) on 16 vCPUs, summing to 24 min.", "BoltzTraP2, band interpolation and Boltzmann transport (24 atoms, 12 bands, 579 irreducible k-points): 6 s on 4 vCPUs (Intel Xeon).", "Together these used 6.4 vCPU-hours."]}}